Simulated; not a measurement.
{"formula": "ZrTi2Ni2Pd2As4", "space_group": "Pm", "property": "band gap", "method": {"name": "HSE06, without phonons or spin–orbit coupling", "program": "dft", "known_error": "In our tests HSE06 closed several narrow gaps, of up to 0.3 eV, and an optical one of 0.75 eV. A zero can also be false where the real crystal has a lower symmetry."}, "structure": {"cell": {"a": 6.293, "b": 3.77, "c": 7.437, "beta": 91.33}, "sites": [["Zr", "1a", 0, 0, 0], ["Ti", "1b", 0.0718, 0.5, 0.3682], ["Ti", "1b", 0.5661, 0.5, 0.4972], ["Ni", "1a", 0.3966, 0, 0.2421], ["Ni", "1b", 0.6783, 0.5, 0.129], ["Pd", "1a", 0.8833, 0, 0.6239], ["Pd", "1b", 0.1764, 0.5, 0.7487], ["As", "1a", 0.2962, 0, 0.5452], ["As", "1a", 0.7724, 0, 0.3036], ["As", "1b", 0.3042, 0.5, 0.0748], ["As", "1b", 0.7348, 0.5, 0.8153]], "relaxed_in": "r²SCAN", "starting_structure": "a calculated one from the Open Quantum Materials Database"}, "values": {"band_gap_eV": 0.0}, "ground_state": {"method": "r²SCAN", "program": "dft", "energy_above_hull_meV_per_atom": 20, "band_gap_eV": 0.0, "magnetic_order": "none"}, "notes_on_the_results": {"notes": ["The valence and conduction bands overlap, by at least 0.50 eV."]}, "run_times": {"this_property": ["HSE06 single point with band energies (11 atoms, 105 k-points, bands at 13 k-points): 53 s on 16 vCPUs (AMD EPYC)."]}}